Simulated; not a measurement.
{"material": "amorphous SiO₂/largely crystalline HfO₂ with an oxide layer of 75% Pa and 25% V", "family": "dipole layers between amorphous silica and largely crystalline hafnia", "design": {"dopant": "V", "codopant": "Pa", "share": 75}, "added_cations_1e14_per_cm2": {"Pa": 5.44, "V": 1.81}, "method": "Learned potentials made this structure. NEP89 quenched the two films, and PET-MAD relaxed them, and then, with every mass set to 25 u, melted the middle of the stack at 5000 K, held it at 3200 K for 4.5 ps, cooled it to 1400 K in 9 ps and then to 100 K, and relaxed it. r²SCAN at 500 eV (PAW, Γ point, dipole correction) then relaxed it for up to 12 steps, towards 0.12 eV/Å. Atoms tagged 0 stayed where the potentials put them, and those tagged 2 moved as one body. The undoped stacks' and crystalline oxides' values were calculated beforehand in the DFT code, with the same PAW files. A threshold shift is the vacuum step of a blank, which is the same stack with a layer of HfO₂, less this stack's.", "check_against_measurements": "This method missed its check: for six elements, differences between mean shifts were 0.32 V off, where 0.25 was allowed and predicting no change gives 0.44. That supports a large change's direction, and not its size. The other quantities are unchecked. No measured shift was compared for Pa. No measured shift was compared for V.", "limits": "There is no silicon channel, gate metal or fixed charge, and the layer was put at the interface by hand. The potentials have no explicit long-range electrostatics. PET-MAD's energies favour large dipoles more than r²SCAN's do, so it probably exaggerates differences between layers. The slab's free faces can set its gap. The melt's height is fixed by an assumed volume for each oxide, which the added thickness mostly repeats.", "note": "This is one small glass. Its step scatters from glass to glass by 0.6 to 1.2 V, depending on the layer, so only the mean of many is a prediction. A state's shares are as the DFT code divides it among the atoms, and another division would give other shares.", "zero_of_the_shifts": "The blank only adds HfO₂ to HfO₂, which should shift nothing, yet its vacuum step lies 0.26 ± 0.05 V from that of the stack with no layer, for an unknown cause. So the zero of these shifts is unsure by about that much, and those from the blank were mostly more negative than the measured ones.", "threshold_shift_of_all_cells_V": {"mean": -0.267, "standard_error": 0.06, "cells": 127, "mean_from_the_stack_with_no_layer": -0.001}, "r2SCAN": {"vacuum_step_hafnia_less_silica_eV": -1.674, "slab_gap_eV": 2.739, "highest_filled_state_shares": {"Si": 0.02, "O": 0.94, "Hf": 0.02, "V": 0.0, "Pa": 0.02}, "lowest_empty_state_shares": {"Si": 0.01, "O": 0.23, "Hf": 0.0, "V": 0.56, "Pa": 0.19}, "threshold_shift_V": -0.348, "largest_force_left_eV_per_angstrom": 0.93, "dopants": {"Pa": {"effective_coordination_number": 5.68, "oxygen_bond_angstrom": 2.198, "share_of_its_oxygens_on_Si": 0.31, "share_of_its_oxygens_on_Hf": 0.59}, "V": {"effective_coordination_number": 3.88, "oxygen_bond_angstrom": 1.699, "share_of_its_oxygens_on_Si": 0.5, "share_of_its_oxygens_on_Hf": 0.0}}, "Si_O_Si_bridges": 39, "oxygens_on_one_Si": 18, "O_O_bonds": 0}, "structure_from_the_learned_potentials": {"cell_angstrom": [10.5, 10.5, 30.0], "elements": "Si O Si O Si O Si Si O O O Si O Si O O O Si O O O O Si O Si O O O O Si O O O O O O Si Si Si Si Si O O O O O Si O O O O O O O O O Si O O O Si Si O O O Si O Si O O Si Si O O Hf Hf O O Hf O Hf O O O O Hf Hf O Hf O Hf O O Hf O O O O O Hf O Hf O O O O Hf O O O O Hf O O Hf O O Hf Hf O O Hf O Hf Hf O Hf O O O Hf O O O Hf O O O O O O Hf Hf O O O O V O O Pa Pa O O Pa O O O Pa O O V O O O O O O O Pa O Pa", "tags": "0101000011111101111111011001100100101110100001111000001000010100110100101212211221211221122211122111212111112212111122111222121212212212221212221111111111111111111111111111", "positions_angstrom": [[3.743, 9.258, 7.393], [7.955, 7.507, 11.123], [0.996, 9.025, 6.552], [6.001, 3.633, 10.618], [5.669, 6.847, 7.559], [3.729, 0.395, 7.606], [1.188, 6.043, 6.232], [9.689, 3.949, 6.001], [6.788, 7.064, 13.587], [4.314, 6.327, 12.556], [8.476, 6.367, 16.475], [8.738, 1.227, 9.473], [2.352, 6.446, 10.26], [1.238, 3.484, 13.356], [6.398, 7.084, 8.984], [0.764, 8.518, 10.432], [8.438, 3.277, 19.318], [4.276, 7.921, 12.254], [0.501, 4.617, 9.965], [7.308, 2.611, 12.846], [8.136, 4.702, 11.796], [4.264, 1.88, 11.339], [3.985, 4.706, 6.354], [0.386, 5.678, 16.53], [3.353, 0.65, 17.278], [5.349, 4.508, 5.428], [6.988, 3.467, 7.261], [2.112, 2.217, 12.803], [10.192, 3.095, 13.254], [10.188, 5.199, 8.666], [9.614, 4.097, 7.628], [9.499, 10.487, 10.245], [8.946, 6.193, 8.951], [3.477, 3.138, 6.592], [4.109, 8.404, 13.849], [4.702, 2.614, 8.674], [7.415, 3.306, 11.379], [10.174, 9.212, 9.426], [4.535, 3.063, 10.225], [4.295, 1.884, 7.289], [9.841, 6.456, 15.526], [2.595, 9.152, 6.244], [4.532, 5.652, 7.604], [8.241, 4.316, 5.295], [0.747, 9.041, 8.162], [3.216, 4.026, 10.302], [1.929, 4.946, 10.735], [8.749, 8.594, 8.898], [3.112, 8.6, 11.403], [8.18, 1.117, 6.257], [0.695, 7.567, 5.885], [9.844, 1.242, 8.266], [0.072, 10.287, 6.063], [0.232, 5.026, 5.414], [8.007, 9.28, 15.954], [2.716, 5.594, 5.828], [6.854, 4.629, 6.11], [5.634, 1.477, 6.477], [7.288, 1.22, 8.668], [8.497, 2.458, 10.465], [9.772, 1.103, 6.615], [7.109, 8.085, 12.375], [5.046, 8.304, 7.056], [3.22, 8.6, 8.786], [5.673, 8.519, 11.73], [7.942, 7.318, 9.514], [6.85, 6.189, 6.62], [2.317, 8.057, 10.089], [0.929, 5.877, 7.843], [10.278, 2.436, 5.817], [3.696, 1.993, 12.852], [7.044, 1.832, 7.172], [4.546, 4.546, 16.426], [3.037, 3.05, 22.692], [10.343, 3.073, 20.152], [1.788, 6.542, 24.278], [5.891, 4.797, 24.702], [7.773, 9.41, 13.067], [8.936, 10.003, 20.279], [0.642, 4.793, 24.705], [1.789, 3.044, 24.278], [9.557, 0.362, 14.638], [8.286, 3.044, 22.693], [1.628, 2.051, 20.379], [5.441, 3.02, 19.701], [9.7, 8.292, 23.174], [7.038, 3.045, 24.279], [3.271, 0.101, 18.827], [3.46, 3.045, 20.411], [0.644, 8.293, 24.699], [4.451, 8.296, 23.174], [5.566, 10.046, 22.889], [9.783, 4.706, 21.121], [8.088, 6.381, 20.568], [9.152, 3.564, 15.966], [0.644, 1.295, 24.701], [8.285, 6.548, 22.692], [3.99, 1.131, 21.058], [3.238, 3.919, 18.62], [0.425, 2.703, 16.422], [3.085, 4.798, 24.65], [8.574, 4.141, 13.651], [0.314, 6.541, 22.889], [1.537, 3.607, 14.978], [1.994, 8.362, 20.602], [4.538, 8.377, 21.017], [2.228, 10.417, 20.559], [1.682, 6.111, 19.432], [0.316, 3.045, 22.888], [3.035, 10.044, 22.691], [0.2, 3.618, 18.194], [9.701, 4.793, 23.175], [3.986, 4.89, 21.074], [0.4, 10.081, 19.715], [5.277, 4.596, 18.367], [9.424, 1.427, 21.009], [8.336, 1.298, 24.65], [1.787, 10.043, 24.276], [8.679, 4.61, 17.683], [7.543, 0.118, 19.016], [9.279, 8.773, 18.323], [9.701, 1.295, 23.175], [5.893, 1.295, 24.704], [7.037, 6.546, 24.277], [7.176, 2.968, 20.833], [3.086, 8.295, 24.649], [3.343, 6.783, 20.519], [3.085, 1.297, 24.644], [3.067, 6.534, 15.556], [8.332, 4.796, 24.647], [4.451, 4.796, 23.175], [4.588, 1.664, 17.025], [8.336, 8.295, 24.65], [8.285, 10.046, 22.693], [0.388, 7.756, 19.39], [5.565, 3.045, 22.89], [3.036, 6.545, 22.692], [5.894, 8.298, 24.701], [5.53, 9.061, 18.23], [0.312, 10.044, 22.889], [6.844, 0.996, 14.995], [4.453, 1.295, 23.173], [7.039, 10.045, 24.279], [5.564, 6.547, 22.887], [5.78, 7.149, 16.287], [6.611, 1.048, 21.199], [7.281, 8.267, 20.157], [8.003, 10.312, 14.566], [6.953, 5.89, 18.665], [1.368, 8.157, 17.656], [7.209, 7.936, 17.633], [5.102, 6.162, 14.595], [9.43, 6.214, 19.044], [3.953, 0.588, 13.683], [0.01, 9.702, 16.545], [6.887, 4.898, 21.109], [4.429, 3.073, 13.82], [1.918, 1.196, 16.783], [5.723, 10.106, 19.998], [6.814, 3.675, 17.299], [4.175, 6.422, 18.666], [3.301, 9.777, 14.609], [9.621, 8.133, 21.042], [1.688, 9.758, 14.559], [10.328, 7.99, 15.402], [3.724, 9.867, 16.279], [6.679, 4.532, 14.673], [9.581, 5.819, 14.109], [9.934, 1.01, 17.145], [5.742, 2.812, 15.553], [1.664, 4.724, 12.339], [2.397, 5.93, 17.321]]}, "structure_after_r2SCAN": {"cell_angstrom": [10.5, 10.5, 30.0], "elements": "Si O Si O Si O Si Si O O O Si O Si O O O Si O O O O Si O Si O O O O Si O O O O O O Si Si Si Si Si O O O O O Si O O O O O O O O O Si O O O Si Si O O O Si O Si O O Si Si O O Hf Hf O O Hf O Hf O O O O Hf Hf O Hf O Hf O O Hf O O O O O Hf O Hf O O O O Hf O O O O Hf O O Hf O O Hf Hf O O Hf O Hf Hf O Hf O O O Hf O O O Hf O O O O O O Hf Hf O O O O V O O Pa Pa O O Pa O O O Pa O O V O O O O O O O Pa O Pa", "tags": "0101000011111101111111011001100100101110100001111000001000010100110100101212211221211221122211122111212111112212111122111222121212212212221212221111111111111111111111111111", "positions_angstrom": [[3.743, 9.258, 7.393], [8.018, 7.71, 10.989], [0.996, 9.025, 6.552], [6.093, 3.727, 10.555], [5.669, 6.847, 7.559], [3.729, 0.395, 7.606], [1.188, 6.043, 6.232], [9.689, 3.949, 6.001], [6.834, 7.417, 13.346], [4.406, 6.586, 12.34], [8.55, 6.789, 16.083], [8.729, 1.203, 9.46], [2.348, 6.532, 10.198], [1.472, 3.788, 13.408], [6.398, 7.084, 8.984], [0.686, 8.504, 10.415], [8.584, 3.607, 18.878], [4.33, 8.168, 12.031], [0.545, 4.616, 9.944], [7.383, 2.832, 12.855], [8.337, 4.76, 11.585], [4.325, 2.034, 11.306], [3.985, 4.706, 6.354], [0.412, 6.061, 16.263], [3.387, 0.99, 16.916], [5.349, 4.508, 5.428], [6.988, 3.467, 7.261], [2.258, 2.462, 12.888], [10.431, 3.301, 13.618], [10.188, 5.199, 8.666], [9.614, 4.097, 7.628], [9.433, 10.433, 10.213], [8.946, 6.193, 8.951], [3.477, 3.138, 6.592], [4.293, 8.687, 13.621], [4.702, 2.614, 8.674], [7.506, 3.392, 11.317], [10.131, 9.194, 9.378], [4.606, 3.181, 10.176], [4.295, 1.884, 7.289], [9.952, 6.858, 15.188], [2.595, 9.152, 6.244], [4.532, 5.652, 7.604], [8.241, 4.316, 5.295], [0.747, 9.041, 8.162], [3.299, 4.155, 10.268], [1.976, 5.037, 10.658], [8.753, 8.598, 8.709], [3.044, 8.771, 11.324], [8.18, 1.117, 6.257], [0.695, 7.567, 5.885], [9.844, 1.242, 8.266], [0.072, 10.287, 6.063], [0.232, 5.026, 5.414], [8.19, 9.524, 15.535], [2.716, 5.594, 5.828], [6.854, 4.629, 6.11], [5.634, 1.477, 6.477], [7.288, 1.22, 8.668], [8.531, 2.411, 10.49], [9.772, 1.103, 6.615], [7.11, 8.415, 12.118], [5.046, 8.304, 7.056], [3.22, 8.6, 8.786], [5.683, 8.787, 11.409], [7.954, 7.362, 9.412], [6.85, 6.189, 6.62], [2.255, 8.129, 10.05], [0.929, 5.877, 7.843], [10.278, 2.436, 5.817], [3.848, 2.278, 12.815], [7.044, 1.832, 7.172], [4.692, 4.891, 16.146], [3.162, 3.348, 22.246], [10.481, 3.378, 19.703], [1.914, 6.84, 23.833], [6.017, 5.094, 24.256], [7.716, 9.807, 12.718], [9.005, 10.315, 19.808], [0.767, 5.091, 24.259], [1.914, 3.342, 23.833], [9.677, 0.647, 14.202], [8.412, 3.342, 22.247], [1.748, 2.358, 20.001], [5.564, 3.283, 19.319], [9.826, 8.59, 22.728], [7.164, 3.343, 23.833], [3.38, 0.509, 18.479], [3.593, 3.297, 20.032], [0.769, 8.591, 24.253], [4.576, 8.594, 22.728], [5.691, 10.344, 22.443], [9.922, 4.995, 20.682], [8.185, 6.727, 20.153], [9.113, 3.921, 15.661], [0.769, 1.593, 24.256], [8.411, 6.845, 22.246], [4.149, 1.415, 20.659], [3.311, 4.141, 18.225], [0.339, 2.934, 15.993], [3.21, 5.096, 24.205], [8.707, 4.458, 13.512], [0.44, 6.839, 22.443], [1.888, 4.082, 14.996], [2.091, 8.672, 20.146], [4.631, 8.659, 20.583], [2.277, 10.717, 20.174], [1.786, 6.432, 18.916], [0.442, 3.343, 22.442], [3.16, 10.342, 22.245], [0.352, 3.906, 17.74], [9.826, 5.09, 22.73], [4.114, 5.179, 20.604], [0.488, 10.452, 19.328], [5.455, 4.954, 18.097], [9.505, 1.764, 20.546], [8.461, 1.596, 24.204], [1.913, 10.341, 23.83], [8.777, 5.052, 17.326], [7.557, 0.288, 18.496], [9.416, 9.121, 17.903], [9.827, 1.593, 22.729], [6.018, 1.592, 24.258], [7.162, 6.843, 23.832], [7.346, 3.24, 20.392], [3.211, 8.593, 24.203], [3.414, 7.066, 20.026], [3.21, 1.594, 24.198], [3.154, 6.765, 15.264], [8.458, 5.094, 24.201], [4.576, 5.094, 22.729], [4.59, 2.015, 16.572], [8.462, 8.593, 24.205], [8.41, 10.344, 22.247], [0.508, 8.075, 18.912], [5.69, 3.343, 22.444], [3.161, 6.843, 22.246], [6.019, 8.595, 24.256], [5.53, 9.326, 17.891], [0.438, 10.342, 22.443], [7.027, 1.26, 14.932], [4.578, 1.593, 22.727], [7.164, 10.343, 23.834], [5.69, 6.845, 22.442], [5.892, 7.584, 15.924], [6.815, 1.3, 20.723], [7.36, 8.602, 19.748], [8.115, 10.629, 14.225], [7.095, 6.271, 18.248], [1.44, 8.714, 17.251], [7.293, 8.384, 17.257], [5.21, 6.444, 14.349], [9.536, 6.552, 18.661], [4.255, 0.936, 13.664], [0.193, 10.034, 16.148], [7.001, 5.184, 20.607], [4.578, 3.473, 13.63], [1.918, 1.447, 16.407], [5.757, 10.399, 19.618], [6.908, 4.025, 16.99], [4.266, 6.648, 18.239], [3.465, 10.05, 14.366], [9.736, 8.46, 20.593], [1.872, 10.105, 14.153], [10.476, 8.351, 14.958], [3.75, 10.115, 16.05], [6.835, 4.899, 14.416], [9.73, 6.125, 13.797], [9.9, 1.328, 16.717], [5.978, 3.085, 15.259], [1.718, 4.922, 12.273], [2.521, 5.786, 16.841]]}, "run_times": ["melt and quench of 2 cells with the learned potential PET-MAD, 64 runs (172 atoms): 1,989 to 6,439 s each on 4 vCPUs (AMD EPYC, Intel Xeon).", "r²SCAN relaxation, 128 runs (172 atoms): 423 to 2,079 s each on 16 vCPUs (AMD EPYC, Intel Xeon).", "HSE06 single point, 4 runs (172 atoms): 623 to 1,666 s each on 16 vCPUs (AMD EPYC, Intel Xeon)."]}